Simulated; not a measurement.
{"formula": "NiPtAu2Sn6", "space_group": "P2_1/c", "property": "Mössbauer parameters", "of": {"nucleus": "197Au"}, "method": {"name": "r²SCAN", "program": "dft", "known_error": "Those of linear gold(I) were 11 to 38% too small, and those of square-planar gold(III) up to 1.9 mm/s off, most of all where the measured one is near zero."}, "notes": ["Spin–orbit coupling is left out, which can move the gradients at and beside Pt, Au and Sn. In our tests it moved some heavy elements' by next to nothing, and Bi's in Bi₂Se₃ by over half.", "The line was fitted to shifts from −1.47 to +2.45 mm/s, so one outside that range may be further off.", "The remaining notes are on the crystal's structure and ground state.", "r²SCAN puts grey tin, the reference for Sn, about 0.1 eV per atom too far below white tin, the metal (against the real difference in Mehl et al., arXiv:2010.07168). So a metal's formation energy can be about 0.1 eV too high for each Sn atom, as our fit to measured intermetallics also finds, with a wide scatter. That changes its energy above the hull only where elemental Sn is a competing phase."], "structure": {"cell": {"a": 7.12, "b": 6.542, "c": 11.758, "beta": 125.7}, "sites": [["Ni", "2a", 0, 0, 0], ["Pt", "2d", 0.5, 0, 0.5], ["Au", "4e", 0.2197, 0.1398, 0.7371], ["Sn", "4e", 0.1002, 0.1826, 0.4198], ["Sn", "4e", 0.225, 0.6693, 0.4123], ["Sn", "4e", 0.3924, 0.5244, 0.7396]], "relaxed_in": "r²SCAN", "starting_structure": "a calculated one from the Alexandria database"}, "values": {"sites": {"Au": {"isomer_shift_mm_per_s": null, "quadrupole_splitting_mm_per_s": 1.89, "Vzz_1e21_V_per_m2": 16.4, "asymmetry": 0.74, "Vzz_axis": "at 88° to its shortest bond (to Sn)"}}}, "ground_state": {"method": "r²SCAN", "program": "dft", "energy_above_hull_meV_per_atom": 69, "magnetic_order": "none"}, "notes_on_the_results": {"notes": ["The parameters are for atoms at rest. Velocities are for the γ ray of 77.3 keV. The splitting has the sign of eQVzz, for the ground level's tabulated quadrupole moment Q of +547 mb (Stone, IAEA, INDC(NDS)-0833, 2021).", "At Au the isomer shift comes out as +3.58 mm/s.", "By Löwdin's projections in the DFT code, Au's d orbitals hold 9.60 electrons, and dxy + dx²−y² − (dxz + dyz)/2 − dz² is −0.06, with z along the axis of Vzz. These counts move charge from anions to cations, so they compare only between sites with like neighbours, and to about 0.03 electron. A positive imbalance makes Vzz more positive, but uneven p orbitals, which aren't counted, often outweigh it.", "The isomer shift is against a source in Pt, from the density at the nucleus by a straight line that is fitted to the measured shifts of 12 sites. It misses those by nearly a fifth of their range, so the shift isn't given as a value."]}, "run_times": {"this_property": ["r²SCAN single point with electric field gradients (20 atoms, 420 k-points): 1.9 min on 16 vCPUs (Intel Xeon).", "r²SCAN single point with electric field gradients on a coarser k-mesh as a check (20 atoms, 200 k-points): 4.2 min on 4 vCPUs (Intel Xeon).", "r²SCAN single point (20 atoms, 200 k-points): 81 s on 16 vCPUs (Intel Xeon).", "Together these used 69 vCPU-minutes."]}}